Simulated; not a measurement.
{"formula": "Fe4GeO8", "space_group": "C2/m", "property": "relaxed structure and formation energy", "method": {"name": "r²SCAN+U (U = 2.5 eV on Fe)", "program": "dft", "known_error": "On oxides and halides with a U in our tests, it missed measured formation enthalpies by 0.03 eV per atom and volumes by 1% on average. Its competing phases and elements may have used any of our builds. Put on one zero, their energies agreed within 0.13 meV per atom in nine of ten, but about one magnetic run in fifty ended in another state."}, "notes": ["A learned potential took the relaxation's first steps, and DFT finished it. No distortion of lower symmetry was looked for, except any that an order of spins or orbitals brings, so the crystal may be unstable against one.", "The hull is built from a list of measured and predicted phases of these elements, in the same method. Most of those were relaxed by a learned potential and then loosely by DFT, which in a few left the potential's cell as it was.", "The energies of the metals with a U, and of O₂, F₂ and Cl₂, each have a shift that is fitted to measured formation enthalpies.", "A label such as Fe1 counts that element's sites, in the structure's order.", "The formation energy is relative to Fe's fitted energy, diamond Ge and O₂'s fitted energy.", "Our list of phases has no other structure of this formula, so none was compared.", "A non-collinear magnetic order, of which none was calculated, may be lower.", "Its gap is called direct or indirect in the zone of the magnetic cell, which is twice as large as the crystal's primitive cell and folds its bands.", "In our tests on oxides, the gap in r²SCAN with a U missed measured ones by 0.5 eV on average, and was about as often too wide as too narrow.", "r²SCAN+U can choose the wrong magnetic order, or give one to a crystal that really has none."], "values": {"formation_energy_eV_per_atom": -1.694, "energy_above_hull_meV_per_atom": 58, "band_gap_eV": 2.56, "gap_is_direct": false, "least_direct_gap_eV": 2.59, "density_g_per_cm3": 4.75, "volume_Å3_per_atom": 11.4, "magnetic_order": "antiferromagnetic", "kind_of_order_is_decided_in_this_method": true, "net_moment_μB_per_formula_unit": 0.0, "dimensions_of_bonding": 3, "is_polar": false, "nearest_neighbours_Å": {"Ge–O": 1.84, "Fe–O": 1.85}, "neighbours": {"Fe1": "6 O (2 at 1.95, 1 at 2.01 and 3 at 2.09 Å) [FeO₆ octahedron, angles 81 to 102°]", "Fe2": "4 O (2 at 1.85, 1 at 1.89 and 1 at 1.91 Å) [FeO₄ tetrahedron]", "Ge": "6 O (2 at 1.84 and 4 at 1.96 Å) [GeO₆ octahedron, angles 79 to 101°]", "O1": "3 Fe (2 at 1.85 and 1 at 2.01 Å)", "O2": "1 Ge at 1.84 Å and 2 Fe at 1.95 Å", "O3": "4 Fe (1 at 1.91 and 3 at 2.09 Å)", "O4": "1 Fe at 1.89 Å and 2 Ge at 1.96 Å"}, "shortest_distances_of_other_pairs_Å": {"Fe–Fe": 3.03, "Ge–Ge": 3.03, "Fe–Ge": 3.37}, "lowest_mixture_of_other_formulas": [{"formula": "Fe2O3", "space_group": "R-3c", "share_of_atoms": 0.769, "formation_energy_eV_per_atom": -1.703, "structure_is_from": "the Materials Project"}, {"formula": "GeO2", "space_group": "P4_2/mnm", "share_of_atoms": 0.231, "formation_energy_eV_per_atom": -1.917, "structure_is_from": "the Materials Project"}], "energy_above_that_mixture_meV_per_atom": 58}, "structure": {"cell": {"a": 12.534, "b": 3.031, "c": 9.564, "beta": 125.32}, "sites": [["Fe", "4i", 0.2441, 0, 0.6411], ["Fe", "4i", 0.463, 0, 0.2842], ["Ge", "2a", 0, 0, 0], ["O", "4i", 0.1096, 0, 0.6922], ["O", "4i", 0.1587, 0, 0.2109], ["O", "4i", 0.354, 0, 0.5402], ["O", "4i", 0.4445, 0, 0.0735]], "relaxed_in": "r²SCAN+U (U = 2.5 eV on Fe)", "before_relaxation": {"source": "a calculated one from the Open Quantum Materials Database", "space_group": "C2/m", "cell": {"a": 12.339, "b": 3.05, "c": 9.581, "beta": 125.36}, "sites": [["Fe", "4i", 0.2428, 0, 0.6371], ["Fe", "4i", 0.4598, 0, 0.2774], ["Ge", "2a", 0, 0, 0], ["O", "4i", 0.1147, 0, 0.6986], ["O", "4i", 0.1554, 0, 0.2158], ["O", "4i", 0.3552, 0, 0.5385], ["O", "4i", 0.4359, 0, 0.0652]]}}, "notes_on_the_results": {"notes": ["Through its 6 O, Fe1 shares edges with 4 Fe, and corners with 5 Fe (Fe–O–Fe 112 to 125°) and 2 Ge. Through its 4 O, Fe2 shares corners with 7 Fe (Fe–O–Fe 110 to 125°) and 2 Ge. Through its 6 O, Ge shares edges with 2 Ge, and corners with 8 Fe.", "In its magnetic order, a distortion strains the crystal by up to 0.3% and shifts atoms by up to 0.03 Å, which is averaged out in the structure that is given. Before that averaging, Fe1 has 6 O at 1.94 to 2.12 Å.", "Occupations of the d shells' natural orbitals, out of 1 for each spin, with U = 2.5 eV on Fe: Fe1, majority 1.00 × 3, 0.99 × 2 and minority 0.27, 0.25, 0.10, 0.09, 0.07; Fe2, majority 0.99 × 4, 0.98 and minority 0.23, 0.22, 0.20, 0.13, 0.12."]}, "run_times": {"relaxation_and_ground_state": ["The learned potential PET-OMat, first guess at the structure, which DFT may not use (13 atoms): 8 s on 4 vCPUs (Intel Xeon).", "r²SCAN+U single point, 23 runs: from 6 s (13 atoms, 48 k-points, light settings) to 17 s (26 atoms, 24 k-points, spin-polarised, light settings) on 4 vCPUs, summing to 4.7 min.", "r²SCAN+U single point, 12 runs (spin-polarised): from 4 s (26 atoms, 24 k-points, light settings) to 23 s (26 atoms, 120 k-points) on 16 vCPUs (AMD EPYC), summing to 1.9 min.", "r²SCAN+U relaxation, 5 runs (spin-polarised): from 11 s (13 atoms, 81 k-points, 7 steps) to 28 s (26 atoms, 40 k-points, 6 steps) on 16 vCPUs (AMD EPYC), summing to 99 s.", "r²SCAN+U single point with band energies, 3 runs (26 atoms, 120 k-points, spin-polarised): from 28 s (bands at 30 k-points) to 38 s (bands at 89 k-points) on 16 vCPUs (AMD EPYC), summing to 1.7 min.", "Together these used 1.7 vCPU-hours."]}}